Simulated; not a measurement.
{"formula": "Cs2RbAu3Bi2", "space_group": "R-3m", "property": "Bader charges", "method": {"name": "r²SCAN+rVV10, with Bader's analysis of the density", "program": "our DFT code", "known_error": "In our tests on over 100 crystals, our DFT code's and VASP's mean charges of an element differed by 0.01 e in the median, and by about 0.3 e at most, in perchlorates, where our DFT code's match a calculation with all the electrons."}, "notes": ["A Bader charge is not an oxidation state: in a salt it's usually smaller, and in an alloy it also counts how the atoms share the space.", "Our own script averages the atoms' charges, and gives any maximum of the density on a bond between two like atoms of a non-metal or metalloid to those atoms.", "The values leave out spin–orbit coupling.", "The remaining notes are on the crystal's structure and ground state.", "Without spin–orbit coupling, the gap in r²SCAN+rVV10 of a compound of Pb, Bi or Po can be far wider than the real one, as it is in PbTe and Bi₂Te₃.", "With spin–orbit coupling a gap in r²SCAN+rVV10 is usually too narrow, so it needn't be nearer the real one than the gap without."], "values": {"mean_charges_e": {"Cs": 0.71, "Rb": 0.8, "Au": -0.51, "Bi": -0.33}, "mean_basin_volumes_Å3": {"Cs": 36.4, "Rb": 33.7, "Au": 31.6, "Bi": 43.6}}, "structure": {"cell": {"a": 6.666, "c": 22.511}, "sites": [["Cs", "6c", 0, 0, 0.4196], ["Rb", "3a", 0, 0, 0], ["Au", "9d", 0.5, 0, 0.5], ["Bi", "6c", 0, 0, 0.2537]], "relaxed_in": "r²SCAN+rVV10", "starting_structure": "a calculated one from the Open Quantum Materials Database"}, "ground_state": {"method": "r²SCAN+rVV10", "program": "our DFT code", "energy_above_hull_meV_per_atom": 31, "magnetic_order": "none"}, "run_times": {"this_property": ["Our DFT code, r²SCAN+rVV10 single point with Bader charges (8 atoms, 196 k-points): 32 s on 4 vCPUs (AMD EPYC)."]}}